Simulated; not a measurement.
{"formula": "ZnS", "space_group": "P3m1", "property": "band gap under pressure", "method": {"name": "r²SCAN, from cells of slightly less and more volume with the shape and atoms relaxed, at 0 K", "program": "dft", "known_error": "In our tests of r²SCAN on nine mostly stiff crystals without moments, the gap's dE/d ln V was on average 1.0 eV from the measured one and its dE/dP 7 meV per GPa, though a soft crystal's error per GPa can be many times that."}, "notes": ["The remaining notes are on the crystal's structure and ground state.", "The gap in r²SCAN is typically 20 to 30% too narrow, by our tests."], "structure": {"cell": {"a": 3.811, "c": 49.799}, "sites": [["Zn", "1a", 0, 0, 0], ["Zn", "1a", 0, 0, 0.1251], ["Zn", "1a", 0, 0, 0.2503], ["Zn", "1a", 0, 0, 0.4377], ["Zn", "1a", 0, 0, 0.6252], ["Zn", "1a", 0, 0, 0.8126], ["Zn", "1b", "1/3", "2/3", 0.0626], ["Zn", "1b", "1/3", "2/3", 0.3127], ["Zn", "1b", "1/3", "2/3", 0.5002], ["Zn", "1b", "1/3", "2/3", 0.6876], ["Zn", "1b", "1/3", "2/3", 0.8751], ["Zn", "1c", "2/3", "1/3", 0.1877], ["Zn", "1c", "2/3", "1/3", 0.3752], ["Zn", "1c", "2/3", "1/3", 0.5627], ["Zn", "1c", "2/3", "1/3", 0.7501], ["Zn", "1c", "2/3", "1/3", 0.9375], ["S", "1a", 0, 0, 0.0469], ["S", "1a", 0, 0, 0.172], ["S", "1a", 0, 0, 0.2971], ["S", "1a", 0, 0, 0.4846], ["S", "1a", 0, 0, 0.672], ["S", "1a", 0, 0, 0.8594], ["S", "1b", "1/3", "2/3", 0.1095], ["S", "1b", "1/3", "2/3", 0.3596], ["S", "1b", "1/3", "2/3", 0.547], ["S", "1b", "1/3", "2/3", 0.7345], ["S", "1b", "1/3", "2/3", 0.9219], ["S", "1c", "2/3", "1/3", 0.2346], ["S", "1c", "2/3", "1/3", 0.4221], ["S", "1c", "2/3", "1/3", 0.6095], ["S", "1c", "2/3", "1/3", 0.797], ["S", "1c", "2/3", "1/3", 0.9844]], "relaxed_in": "r²SCAN", "starting_structure": "a calculated one from the Materials Project"}, "values": {"gap_slope_with_pressure_meV_per_GPa": 58.7, "gap_slope_with_log_volume_eV": -4.61, "least_direct_gap_slope_with_log_volume_eV": -4.61, "hydrostatic_bulk_modulus_GPa": 78.6}, "measured": ["Measured on ZnS (β, F-43m): bulk modulus 76.6 GPa.", "Measured on ZnS (sphalerite, F-43m): bulk modulus 76.5 GPa.", "Measured on ZnS (phase not stated): bulk modulus 76.37 GPa.", "Measured on ZnS (phase not stated): pressure slope of the gap 57 meV/GPa.", "Measured on ZnS (phase not stated): pressure slope of the gap 67 meV/GPa."], "ground_state": {"method": "r²SCAN", "program": "dft", "energy_above_hull_meV_per_atom": 0, "band_gap_eV": 2.71, "magnetic_order": "none"}, "notes_on_the_results": {"notes": ["With 2% less and more volume (steps of 0.02 in ln V), and the shape and atoms relaxed, the pressure changes by +1.64 and −1.50 GPa, which is a bulk modulus of 78.6 GPa. Each 1% of volume changes a by 0.34% and c by 0.32%.", "The r²SCAN gap changes by +93 meV when squeezed and by −92 meV when stretched, so dE/d ln V is −4.61 eV and dE/dP is 58.7 meV per GPa.", "The gap stays direct, so the least direct gap has nearly the same slope."]}, "run_times": {"this_property": ["r²SCAN relaxation in a fixed cell, 5 runs (32 atoms, 100 k-points): from 17 s (1 step) to 39 s (3 steps) on 16 vCPUs (AMD EPYC), summing to 2.1 min.", "r²SCAN single point with band energies, 3 runs (32 atoms, 36 k-points, bands at 19 k-points): 14 to 16 s each on 16 vCPUs (AMD EPYC), summing to 44 s.", "Together these used 46 vCPU-minutes."]}}